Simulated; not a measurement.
{"film": "NiSi", "face": "NiSi(111)", "precursor": "NiCp2", "co_reactants": ["Si2Cl6", "H2"], "abbreviations": {"CpH": "cyclopentadiene, C5H6", "Cp": "cyclopentadienyl, C5H5"}, "about": "A calculated cycle of thermal atomic layer deposition (ALD), in growth on one face of the film itself, so it says nothing of nucleation on another material. Its values are calculated, and use a measurement only where they say so. The precursor and the process may never have been tried, and volatility wasn't calculated. * marks an adsorbed species, (g) a gas and (s) a solid. Formulas show which atoms are joined, and no multiple bonds.", "caveat": "In rev-vdW-DF2's tests of this slab with Cl, CO and an adatom, a finer k-mesh than the energies' moved an energy of adsorption by up to 0.01 eV (0.8%), a wider cell (where the site was the same) by 0.009 eV (0.7%), and more held layers by 0.03 eV (2.3%), where the percentages are of those energies' mean size.", "series": ["Thermal ALD on NiSi(111) with Si2Cl6 and then H2, in which the metal's precursor changes", "Thermal ALD on NiSi(111) from NiCp2, in which the co-reactant changes", "Thermal ALD from NiCp2 and Si2Cl6 and then H2, in which the film or its face changes"], "conditions": "NiCp2 at 10 Pa for 2 s, then Si2Cl6 at 100 Pa for 10 s, then H2 at 100 Pa for 10 s, each followed by 5 s in vacuum.", "method": {"slab": "The slab was cut from the crystal at rev-vdW-DF2's lattice (a = 5.156, b = 3.364, c = 5.600 Å), and is 8.2 Å thick, with its lowest 57% of atoms held and Ni and Si outermost. In rev-vdW-DF2 it had the lowest surface energy, by only 1 to 3%, of 39 endings of 9 low-index faces that aren't polar, each in its smallest cell, at chemical potentials midway between those of the film's equilibria with its two neighbouring solids.", "dft": "Plane-wave PAW DFT in our DFT code. Each adsorbed fragment and each step was calculated alone on a slab about 11 to 14 Å wide. Learned potentials proposed poses and paths, and rev-vdW-DF2 gave the structures and the adsorbates' harmonic vibrations. r²SCAN+rVV10, optB88-vdW and RPBE are single points on those. optB88-vdW is close kin to rev-vdW-DF2, so their agreement shows little. RPBE has no dispersion, and can leave a molecule unbound on those structures, which acts as a false barrier to its landing, so its kinetics means little for bulky precursors.", "network": "The steps were listed by rule: the loss of each ligand, the scissions of small fragments, chosen transfers of H and of ligands, and the ways to volatile products. A step outside that list may be faster. A metal complex or silane that any of our cycles doses is taken only in the pose in which it lands, even where a step makes it on the face. Some have a form that is lower by 0.2 to about 2 eV, so such a step can be far too slow. A larger ligand breaks down only by the one or two routes that a rough search with the learned potential PET-MAD found easiest, and takes H in one order. That choice matters: for one Ru precursor, adding other cycles' carbon fragments cut the growth 7 to 600 times, and the precursor's own deposition thousands of times.", "rates": "Harmonic transition-state theory, on the adsorbates' own modes less a saddle's lowest, with those under 50 cm⁻¹ raised to that, and ideal gases with their full entropy. There's no tunnelling, and equivalent paths count once. Diffusion and a molecule's landing in its adsorbed state are assumed to have no barrier. An atom joins or leaves a solid, with no barrier, as a bare adatom. On a flat face a lone one usually lies well above the solid, so the last ligand may leave more easily at a real step or island. A metal atom can also do so with one of the face's O, as at a kink, and in a further run with one halogen. Either can give etching, which may or may not be real. Where DFT's layers of a compound film's own elements, or of Al or Zn, gather into islands, atoms also pass straight between those and the solids, which can speed etching as well as growth, though a step's values are a lone adatom's. Other atoms first have to leave theirs.", "simulation": "Our own mean-field rate equations, with 15 sites a nm² and nothing fitted to measurements, ran from the clean face for up to 100 cycles. Residues can go on building up for thousands, so even a growth that isn't marked as still changing may later fall, or stop. By-products never return, one with a metal, Si or B but no C or H leaves no faster than its vapour pressure in that functional allows (where it isn't also a reactant, and the calculated solids and 100 Pa of O2 can make it up; RPBE's is often many powers of ten above the others', and can give false etching), and the face keeps its structure. In a cycle, residues stay on top and block the face, and a solid that their chemical potentials favour is only noted. The precursor was also run by itself, on the steps that all its cycles on this face share, and once more with its metal's carbides, nitrides, oxides and phosphides free to grow and one atomic layer of the film within reach. Any carbon of its own can also become graphite, with no barrier, in a third such run, and in no other. In those three its own O, and its N except on a nitride, are crowded as its other fragments are. No other solid has a surface of its own, so the model can miss the growth of an oxide that ends a real window. The cycles ended sooner only where they repeated exactly, or were very slow to integrate. Any others are marked as still changing if their deposit varied by over 5% plus 0.005 atoms a nm² in the last 30, unless they swing. A swing's mean can depend on the time steps. The metal and each calculated compound of the film's two elements can grow, with no barrier to nucleation or to mixing, though a bare metal atom reaches a compound only through its pure solid, and one atomic layer of the earlier film can react in each cycle, or in the whole of a reactant's run by itself. Many windows rest on that depth. Si or B that nothing takes up stays adsorbed, so its dose limits itself by assumption. Bare foreign adatoms that are under 1e-20 a site name no solid, unless the face also holds islands of them, or bare carbon chains.", "crowding": "A fragment's binding weakens as in DFT's layers of it, or of one with the same two or more atoms other than H, and steeply beyond the densest, which a small cell can make too sharp for a large ligand. Any other, and NH3, is raised by the layer's spreading pressure times its van der Waals footprint, and if it's volatile by at most its binding. Any attraction in DFT's layers is left out, unless single atoms gather into islands. A gas with a calculated vapour pressure counts as volatile above 1e-4 Pa, a sharp switch that can itself start or stop the growth. Only this cycle's own layers lend their curves, so another cycle on this face may crowd the same fragment differently. A molecule that may lie on top of the layer takes almost no room, so one that evaporates slowly can pile up past a layer. A metal complex's saddle is raised as its reactants are, and any other by the mean of its two sides. There are no hydrogen bonds between unlike species, so NH3 and H2O are hindered too much. In 5678 of our rev-vdW-DF2 calculations of a fragment or a saddle in a layer of another, made after this rule was chosen, the mean rise was 0.52 eV, and 0.80 eV by this rule, whose mean error was 0.50 eV (77% of the rises' mean size). 40% of those layers were of O, CO, Cl or F, and 75% on pure metals. A full layer can jam, since a step's products need their whole size in it, which can give a false lack of growth. Growth can be very sensitive to those sizes: making one residue 7% smaller cut one cycle's a hundredfold, and giving fragments that differ only in H their own sizes, in place of one, moved some onsets by over 200 K, in several functionals alike. The model also assumes that H crowds only H, that bare metal atoms crowd only each other, that a co-reactant's own O, N, halogen, Si, B, Al or Zn species crowd only each other (but for O beside a halide or oxide precursor), and that all the rest crowd each other. In DFT's layers those groups do crowd each other. The assumption stands in for a real layer's defects and for reactions on top of it, so the groups' amounts can add up to more than a real face holds. One further run has a single group. Where a layer was calculated in two cells, and its lone fragment binds more strongly in the wider one than in the narrower, that gain is left out, as is any smaller repulsion."}, "checks_against_measurements": ["This model missed our pass mark against published processes (70% of each outcome right, and temperatures within 50 K, better than guessing their median and 75% in order). So did an earlier version, whose cases guided its changes. It ran at its own doses, on flat faces, and is fitted to no case, but wasn't built blind to any. Growth counted, self-limited or not, at any temperature that the paper tried, unless one foreign solid stayed favoured. The figures are rev-vdW-DF2's. Its new cases are too few for a pass. Of 6 processes that grew the metal, it grew it in 3, but all of those are just old cases with one more dose. In 6 that grew an oxide or a nitride, it grew no metal, but nothing else either. For 7 precursors, its temperatures of decomposition were a mean 219 K from the published ones (42% of the absolute temperature; +162 K with its sign), or 120 K (23%; +40 K) if their carbon can become graphite, against 85 K for guessing their median. Many of the published ones are only upper bounds, and one is disputed. On the old cases, which are no test of the changes, it grew the metal in 19 of the 24 that did (RPBE in 4, and rev-vdW-DF2 in 2 if every adsorbate crowds every other), and wrongly in 3 of the 11 that didn't. It was off by 78 K (16%; +58 K) in 18 lowest reported temperatures of growth, against 47 K for guessing, and by 267 K (50%; +255 K) in 8 of decomposition, or 126 K (24%; +37 K) with graphite, against 86 K. Temperatures outside 50 to 650 °C count as those ends, and without graphite 9 of the 15 precursors didn't decompose below 650 °C. Most of the processes that grew the metal burn the ligands of Ru, Rh or Ir, and none confirms the model's growth from a chloride, or of a silicide or an aluminide.", "Against the tabulated enthalpies of 26 whole reactions of 12 precursors (halides, carbonyls and RuO₄), for each molecule of precursor, the mean absolute error was 1.57 eV (47% of the mean size) in rev-vdW-DF2, 1.59 (47%) in r²SCAN+rVV10, 1.94 (57%) in optB88-vdW and 1.76 (52%) in RPBE. Every one was too far uphill in every method, so the methods' spread doesn't show this error. VASP repeated three of them in all but RPBE, and was a further 0.05 to 0.36 eV uphill (2% to 13% of the error). In rev-vdW-DF2, 93 differences between them of over 0.3 eV (5.1 on average) were 15% off, and 95% had the right sign. So rev-vdW-DF2 missed our pass mark (0.5 eV and 15%). For 3 that burn two precursors' ligands, the mean absolute error was 5.53 eV (8.9% of the mean size) in rev-vdW-DF2, 4.46 (7.1%) in r²SCAN+rVV10, 5.67 (9.1%) in optB88-vdW and 4.88 (7.8%) in RPBE. So rev-vdW-DF2 missed our pass mark (the same).", "Against 15 barriers of small molecules on Ru, Rh, Ir and NiAl, derived from measurements (three are those of functionals that match molecular beams, one of them RPBE), the mean absolute error was 0.41 eV (46% of the mean size) in rev-vdW-DF2, 0.50 (55%) in r²SCAN+rVV10, 0.35 (39%) in optB88-vdW and 0.16 (18%) in RPBE. On average rev-vdW-DF2 put the 7 from the gas 0.56 eV (77%) too low, the 5 splittings on the surface 0.29 eV (31%) too low and the 3 recombinations 0.28 eV (22%) too high. In rev-vdW-DF2, 29 differences between them of over 0.2 eV (0.87 on average) were 58% off, and 86% had the right sign. So rev-vdW-DF2 missed our pass mark (0.2 eV and 25%, with differences under 50% off and 85% right in sign). RPBE met it. Trends between faces are barely tested. No measured case had a halogen, a precursor or a large ligand, or was on Mo or a silicide.", "Against 9 binding energies of H, O and small molecules on Ru, Rh and Ir, derived from measurements, the mean absolute error was 0.33 eV (29% of the mean size) in rev-vdW-DF2, 0.49 (43%) in r²SCAN+rVV10, 0.33 (29%) in optB88-vdW and 0.29 (25%) in RPBE. In rev-vdW-DF2, all of them were too strong. RPBE's error is mostly that of NH₃ and two alkanes, which it binds too weakly or not at all. In rev-vdW-DF2, 7 differences between them of over 0.2 eV (0.61 on average) were 25% off, and 100% had the right sign. So rev-vdW-DF2 missed our pass mark (0.2 eV and 25%, with differences under 50% off and 85% right in sign). Trends between faces are barely tested. No measured case had a halogen, a precursor or a large ligand, or was on Mo or a compound."], "this_network": {"fragments": 68, "steps": {"with a saddle": 91, "with no saddle on their lowest proposed path": 1, "with an estimated top": 1, "dropped, since a fragment of theirs falls apart by itself": 1}, "layers": 14}, "how_steps_are_given": "Each functional's list is the reaction energy and the barrier (electronic, in eV), and log10 of the rate constant per second at 200, 300 and 400 °C. All are for the bare face, and count from reactants that lie apart, so crowding changes them. A rate is the constant times each reactant's coverage, and a landing's is for one site at its dose's pressure. The bonds and the prefactor are rev-vdW-DF2's, and the prefactor goes with the electronic barrier at 300 °C. The lists of fastest steps rank only scissions, chosen transfers and desorption, and not additions or most other reverse steps, which may be faster.", "cycle": {"simulation": "rev-vdW-DF2's at 475 °C", "outcome": "self-limited growth, off the film's composition, with solid C favoured", "its last cycle's balance for each Ni atom, to two figures, without traces but with side reactions, which an endless supply of gas can make huge": "NiCp2(g) + 0.28 Si2Cl6(g) + 3.8 H2(g) → 0.059 Ni3Si2(s) + 0.39 Ni2Si(s) + 0.039 NiSi(s) + 0.8 CpH(g) + 2.5 C2H4(g) + 0.44 C2H2(g) + 1.7 HCl(g)", "route": "One closed route along that cycle's net flows, for one unit of Ni2Si. Others run beside it, so its net reaction needn't be the balance.", "net": {"reaction": "2 NiCp2(g) + 1/2 Si2Cl6(g) + 7/2 H2(g) → Ni2Si(s) + 4 CpH(g) + 3 HCl(g)", "electronic energy, and free energy at 200, 300 and 400 °C with each gas at 1 bar, in eV": {"rev-vdW-DF2": [-1.28, -1.99, -2.19, -2.37], "r²SCAN+rVV10": [-0.41, -1.11, -1.32, -1.5], "optB88-vdW": [-0.97, -1.68, -1.88, -2.07], "RPBE": [-1.45, -2.16, -2.36, -2.55]}, "agreement": "The functionals agree on the sign at 300 °C, where they differ by up to 1.04 eV, or 54% of its mean size.", "by_other_methods": {"about": "Enthalpy at 298 K, partly from measurement. The gases and the solid's free atoms are in each method, in Gaussians, with rev-vdW-DF2's vibrations. The atoms condense by their elements' measured enthalpies of sublimation (CRC Handbook, 2000), and a compound forms from its elements in rev-vdW-DF2. It has no spin–orbit coupling, whose lowering of a heavy atom would put deposition further downhill. No rate or simulation uses it. Against the tabulated enthalpies of 12 reductions of gaseous halides and oxides by H₂, the mean absolute error was 0.46 eV (20% of the mean size) in ωB97M-V, 0.55 (23%) in ωB97M(2) and 0.35 (15%) in CCSD(T). So ωB97M-V missed our pass mark (0.5 eV and 15%). On the 26 reactions by which the slabs' methods were checked, the mean absolute error was 0.72 eV (21% of the mean size) in ωB97M-V, 0.85 (25%) in ωB97M(2) and 0.32 (9.4%) in CCSD(T). On the 3 that burn ligands, the mean absolute error was 1.68 eV (2.7% of the mean size) in ωB97M-V, 1.68 (2.7%) in ωB97M(2) and 0.32 (2.1%) in CCSD(T) (on the 1 that gave a value). No scored case had Rh or Ir. The double hybrid ωB97M(2) can break down on Ni and Co complexes: it gives 4.0 eV for Ni(CO)4 → Ni + 4 CO, over twice CCSD(T)'s 1.9. No scored case had Co.", "enthalpy_at_25_°C_eV": {"CCSD(T)": 0.14, "ωB97M-V": -1.0, "ωB97M(2)": 0.82}}}, "doses": [{"dose": "NiCp2", "sum": "2 NiCp2(g) + Si* → Ni2Si(s) + 2 CpH(g) + 2 cyclo[CCCHCHCH]* + H2(g)", "steps": [{"step": "NiCp2(g) → NiCp2*", "times": "2", "rev-vdW-DF2": [-1.91, 0.0, 3.8, 3.7, 3.7], "r²SCAN+rVV10": [-1.77, 0.0, 3.8, 3.7, 3.7], "optB88-vdW": [-1.91, 0.0, 3.8, 3.7, 3.7], "RPBE": [-0.67, 0.0, 3.8, 3.3, 2.6]}, {"step": "NiCp2* → Ni(cyclo[CCHCHCHCH])(Cp)* + H*", "times": "2", "rev-vdW-DF2": [-1.8, 0.97, 4.0, 5.6, 6.7], "r²SCAN+rVV10": [-1.97, 0.92, 4.6, 6.1, 7.1], "optB88-vdW": [-1.86, 0.99, 3.8, 5.4, 6.6], "RPBE": [-1.19, 1.13, 2.3, 4.2, 5.5], "bonds_at_the_saddle": "C–H 1.59 Å", "log10_prefactor": 14.1}, {"step": "Ni(cyclo[CCHCHCHCH])(Cp)* → Ni(Cp)* + cyclo[CCHCHCHCH]*", "times": "2", "rev-vdW-DF2": [-0.51, 0.06, 11.9, 12.0, 12.1], "r²SCAN+rVV10": [-0.65, 0.07, 11.8, 11.9, 12.0], "optB88-vdW": [-0.42, 0.02, 12.3, 12.4, 12.4], "RPBE": [-0.65, 0.0, 12.7, 12.6, 12.6], "bonds_at_the_saddle": "Ni–C 2.81 Å", "log10_prefactor": 12.5}, {"step": "Ni(Cp)* → Ni* + (Cp)*", "times": "2", "rev-vdW-DF2": [-0.29, 1.06, 1.6, 3.6, 4.9], "r²SCAN+rVV10": [-0.38, 1.1, 1.3, 3.3, 4.7], "optB88-vdW": [-0.23, 1.04, 1.9, 3.8, 5.2], "RPBE": [-0.02, 1.24, -0.3, 2.0, 3.6], "bonds_at_the_saddle": "Ni–C 2.95 Å", "log10_prefactor": 12.9}, {"step": "cyclo[CCHCHCHCH]* → cyclo[CCCHCHCH]* + H*", "times": "2", "rev-vdW-DF2": [-0.51, 0.87, 5.7, 7.0, 7.9], "r²SCAN+rVV10": [-0.6, 0.93, 5.0, 6.5, 7.5], "optB88-vdW": [-0.53, 0.92, 5.1, 6.6, 7.6], "RPBE": [-0.54, 0.88, 5.5, 6.8, 7.8], "bonds_at_the_saddle": "C–H 1.49 Å", "log10_prefactor": 14.6}, {"step": "(Cp)* + H* → CpH*", "times": "2", "rev-vdW-DF2": [0.35, 1.22, 0.4, 2.6, 4.1], "r²SCAN+rVV10": [0.45, 1.38, -1.3, 1.2, 3.0], "optB88-vdW": [0.37, 1.24, 0.2, 2.4, 4.0], "RPBE": [0.32, 1.19, 0.7, 2.9, 4.4], "bonds_at_the_saddle": "C–H 1.46 Å", "log10_prefactor": 13.3}, {"step": "CpH* → CpH(g)", "times": "2", "rev-vdW-DF2": [1.98, 1.98, -1.5, 2.1, 4.6], "r²SCAN+rVV10": [2.3, 2.3, -4.9, -0.7, 2.2], "optB88-vdW": [1.89, 1.89, -0.5, 2.9, 5.2], "RPBE": [0.78, 0.78, 11.3, 12.7, 13.1], "log10_prefactor": 19.5}, {"step": "2 H* → H2*", "rev-vdW-DF2": [1.15, 1.33, -0.4, 2.0, 3.7], "r²SCAN+rVV10": [1.43, 1.52, -2.3, 0.4, 2.3], "optB88-vdW": [1.15, 1.39, -1.0, 1.5, 3.2], "RPBE": [1.08, 1.35, -0.6, 1.8, 3.5], "bonds_at_the_saddle": "H–H 0.88 Å", "log10_prefactor": 13.7}, {"step": "H2* → H2(g)", "rev-vdW-DF2": [0.07, 0.07, 10.9, 10.9, 10.8], "r²SCAN+rVV10": [0.06, 0.06, 11.0, 11.0, 10.9], "optB88-vdW": [0.08, 0.08, 10.7, 10.7, 10.7], "RPBE": [-0.02, 0.0, 11.8, 11.6, 11.4], "log10_prefactor": 11.5}, {"step": "Ni* → Ni(s)", "times": "2", "reaction_energy_eV": {"rev-vdW-DF2": 0.51, "r²SCAN+rVV10": 0.51, "optB88-vdW": 0.49, "RPBE": 0.59}}, {"step": "Ni(s) + Si* → NiSi(s)", "times": "2", "reaction_energy_eV": {"rev-vdW-DF2": -0.52, "r²SCAN+rVV10": -0.36, "optB88-vdW": -0.51, "RPBE": -0.45}}, {"step": "2 NiSi(s) → Ni2Si(s) + Si*", "reaction_energy_eV": {"rev-vdW-DF2": -0.1, "r²SCAN+rVV10": -0.28, "optB88-vdW": -0.04, "RPBE": -0.16}}]}, {"dose": "Si2Cl6", "sum": "1/2 Si2Cl6(g) → 3 Cl* + Si*", "steps": [{"step": "Si2Cl6(g) → Si2Cl6*", "times": "1/2", "rev-vdW-DF2": [-0.54, 0.0, 4.7, 4.7, 4.6], "r²SCAN+rVV10": [-0.58, 0.0, 4.7, 4.7, 4.6], "optB88-vdW": [0.0, 4.7, 4.7, 4.6], "RPBE": [0.39, 0.39, -4.1, -3.1, -2.4]}, {"step": "Si2Cl6* → SiCl2SiCl3* + Cl*", "times": "1/2", "rev-vdW-DF2": [-1.6, 0.41, 8.0, 8.8, 9.3], "r²SCAN+rVV10": [-1.75, 0.53, 6.8, 7.8, 8.5], "optB88-vdW": [-1.59, 0.45, 7.7, 8.5, 9.1], "RPBE": [-1.28, 0.88, 3.1, 4.7, 5.9], "bonds_at_the_saddle": "Cl–Si 2.18 Å", "log10_prefactor": 12.4}, {"step": "SiCl2SiCl3* → SiCl3* + SiCl2*", "times": "1/2", "rev-vdW-DF2": [-0.8, 0.42, 7.8, 8.6, 9.1], "r²SCAN+rVV10": [-0.9, 0.38, 8.3, 9.0, 9.5], "optB88-vdW": [-0.74, 0.58, 6.2, 7.3, 8.0], "RPBE": [-0.76, 0.91, 2.7, 4.3, 5.5], "bonds_at_the_saddle": "Si–Si 3.25 Å", "log10_prefactor": 12.3}, {"step": "SiCl3* → SiCl2* + Cl*", "times": "1/2", "rev-vdW-DF2": [-0.62, 0.15, 11.2, 11.5, 11.7], "r²SCAN+rVV10": [-0.7, 0.17, 11.0, 11.3, 11.5], "optB88-vdW": [-0.57, 0.21, 10.6, 10.9, 11.2], "RPBE": [-0.58, 0.31, 9.5, 10.1, 10.5], "bonds_at_the_saddle": "Si–Cl 2.98 Å", "log10_prefactor": 12.8}, {"step": "SiCl2* → SiCl* + Cl*", "rev-vdW-DF2": [-0.84, 0.35, 8.6, 9.2, 9.7], "r²SCAN+rVV10": [-1.06, 0.34, 8.7, 9.3, 9.8], "optB88-vdW": [-0.74, 0.46, 7.4, 8.3, 8.9], "RPBE": [-0.78, 0.54, 6.5, 7.6, 8.2], "bonds_at_the_saddle": "Cl–Si 2.42 Å", "log10_prefactor": 12.3}, {"step": "SiCl* → Cl* + Si*", "rev-vdW-DF2": [-0.37, 0.65, 5.4, 6.6, 7.4], "r²SCAN+rVV10": [-0.43, 0.63, 5.6, 6.8, 7.6], "optB88-vdW": [-0.37, 0.72, 4.6, 5.9, 6.9], "RPBE": [-0.32, 0.76, 4.2, 5.6, 6.6], "bonds_at_the_saddle": "Si–Cl 2.78 Å", "log10_prefactor": 12.3}]}, {"dose": "H2", "sum": "2 cyclo[CCCHCHCH]* + 9/2 H2(g) + 3 Cl* → 2 CpH(g) + 3 HCl(g)", "steps": [{"step": "H2(g) → H2*", "times": "9/2", "rev-vdW-DF2": [-0.07, 0.0, 5.8, 5.7, 5.7], "r²SCAN+rVV10": [-0.06, 0.0, 5.8, 5.7, 5.7], "optB88-vdW": [-0.08, 0.0, 5.8, 5.7, 5.7], "RPBE": [0.02, 0.02, 5.8, 5.7, 5.7]}, {"step": "H2* → 2 H*", "times": "9/2", "rev-vdW-DF2": [-1.15, 0.18, 7.8, 8.0, 8.2], "r²SCAN+rVV10": [-1.43, 0.09, 8.8, 8.9, 8.9], "optB88-vdW": [-1.15, 0.25, 7.1, 7.5, 7.7], "RPBE": [-1.08, 0.28, 6.8, 7.2, 7.5], "bonds_at_the_saddle": "H–H 0.88 Å", "log10_prefactor": 9.6}, {"step": "cyclo[CCCHCHCH]* + H* → cyclo[CCHCHCHCH]*", "times": "2", "rev-vdW-DF2": [0.51, 1.38, -1.1, 1.3, 3.0], "r²SCAN+rVV10": [0.6, 1.52, -2.6, 0.1, 2.0], "optB88-vdW": [0.53, 1.45, -1.9, 0.7, 2.5], "RPBE": [0.54, 1.43, -1.6, 0.9, 2.7], "bonds_at_the_saddle": "C–H 1.49 Å", "log10_prefactor": 13.4}, {"step": "cyclo[CCHCHCHCH]* + H* → (Cp)*", "times": "2", "rev-vdW-DF2": [-0.35, 1.29, -0.7, 1.6, 3.2], "r²SCAN+rVV10": [-0.31, 1.37, -1.5, 0.9, 2.6], "optB88-vdW": [-0.28, 1.37, -1.6, 0.9, 2.6], "RPBE": [-0.14, 1.64, -4.4, -1.5, 0.6], "bonds_at_the_saddle": "C–H 1.87 Å", "log10_prefactor": 13.0}, {"step": "(Cp)* + H* → CpH*", "times": "2", "values": "as above"}, {"step": "CpH* → CpH(g)", "times": "2", "values": "as above"}, {"step": "Cl* + H* → HCl*", "times": "3", "rev-vdW-DF2": [1.89, 1.94, -7.1, -3.6, -1.1], "r²SCAN+rVV10": [2.16, 2.17, -9.5, -5.6, -2.8], "optB88-vdW": [1.92, 2.02, -7.9, -4.3, -1.7], "RPBE": [1.82, 1.96, -7.3, -3.7, -1.2], "bonds_at_the_saddle": "Cl–H 1.40 Å", "log10_prefactor": 13.5}, {"step": "HCl* → HCl(g)", "times": "3", "rev-vdW-DF2": [0.28, 0.28, 11.5, 11.9, 12.1], "r²SCAN+rVV10": [0.29, 0.29, 11.3, 11.7, 12.0], "optB88-vdW": [0.31, 0.31, 11.2, 11.6, 11.9], "RPBE": [-0.04, 0.0, 13.0, 13.1, 13.1], "log10_prefactor": 14.3}]}]}, "competing_reactions": {"fastest_steps_of_each_reactant_and_ligand": {"NiCp2*": [{"step": "NiCp2* → Ni(cyclo[CCHCHCHCH])(Cp)* + H*", "values": "as above"}, {"step": "NiCp2* → NiCp2(g)", "rev-vdW-DF2": [1.91, 1.91, -0.8, 2.6, 5.0], "r²SCAN+rVV10": [1.77, 1.77, 0.7, 3.8, 6.0], "optB88-vdW": [1.91, 1.91, -0.8, 2.6, 5.0], "RPBE": [0.67, 0.67, 12.4, 13.1, 13.1], "log10_prefactor": 19.4}, {"step": "NiCp2* → Ni(Cp)* + (Cp)*", "rev-vdW-DF2": [-2.66, 1.35, -0.8, 1.7, 3.4], "r²SCAN+rVV10": [-2.93, 1.48, -2.2, 0.5, 2.4], "optB88-vdW": [-2.57, 1.35, -0.7, 1.7, 3.4], "RPBE": [-1.98, 1.57, -3.1, -0.3, 1.7], "bonds_at_the_saddle": "Ni–C 2.01 Å", "log10_prefactor": 13.5}], "Si2Cl6*": [{"step": "Si2Cl6* → Si2Cl6(g)", "rev-vdW-DF2": [0.54, 0.54, 11.8, 12.6, 13.1], "r²SCAN+rVV10": [0.58, 0.58, 11.5, 12.3, 12.9], "optB88-vdW": [10.1, 11.2, 11.9], "RPBE": [-0.39, 0.0, 13.0, 13.1, 13.1], "log10_prefactor": 17.4}, {"step": "Si2Cl6* → SiCl2SiCl3* + Cl*", "values": "as above"}, {"step": "Si2Cl6* → 2 SiCl3*", "note": "Its top isn't a converged saddle, but is held where a learned potential's was.", "rev-vdW-DF2": [-1.79, 4.9, 6.2, 7.1], "r²SCAN+rVV10": [-1.95, 0.75, 4.4, 5.8, 6.8], "optB88-vdW": [-1.75, 0.76, 4.3, 5.8, 6.8], "RPBE": [-1.47, 1.16, 0.2, 2.3, 3.8], "log10_prefactor": 12.5}], "H2*": [{"step": "H2* → H2(g)", "values": "as above"}, {"step": "H2* → 2 H*", "values": "as above"}], "(Cp)*": [{"step": "(Cp)* → cyclo[CCHCHCHCH]* + H*", "rev-vdW-DF2": [0.35, 1.64, -2.6, 0.2, 2.2], "r²SCAN+rVV10": [0.31, 1.68, -3.1, -0.1, 1.9], "optB88-vdW": [0.28, 1.65, -2.8, 0.1, 2.1], "RPBE": [0.14, 1.78, -4.1, -1.0, 1.1], "bonds_at_the_saddle": "C–H 1.87 Å", "log10_prefactor": 14.6}, {"step": "(Cp)* → CHCHCHCHCH*", "rev-vdW-DF2": [0.45, 1.62, -3.4, -0.5, 1.6], "r²SCAN+rVV10": [0.36, 1.63, -3.6, -0.6, 1.5], "optB88-vdW": [0.39, 1.65, -3.7, -0.7, 1.4], "RPBE": [0.47, 1.68, -4.0, -1.0, 1.1], "bonds_at_the_saddle": "C–C 2.28 Å", "log10_prefactor": 13.8}]}, "the_precursor_alone": {"about": "One dose and purge of the precursor on the clean face at 400 °C, in rev-vdW-DF2's simulation.", "gases_given_off_less_taken_up_per_nm2": {"NiCp2(g)": -2.2, "H2(g)": 1.7, "CpH(g)": 1.7, "C2H2(g)": 0.086}, "left_on_each_nm2": {"cyclo[CCCHCHCH]*": 2.6, "Si*": 2.6, "Ni*": 1.4, "CHCHCH*": 0.075}, "one_of_its_routes": "NiCp2(g) → Ni* + CpH(g) + cyclo[CCCHCHCH]* + 1/2 H2(g)", "steps": [{"step": "NiCp2(g) → NiCp2*", "values": "as above"}, {"step": "NiCp2* → Ni(cyclo[CCHCHCHCH])(Cp)* + H*", "values": "as above"}, {"step": "Ni(cyclo[CCHCHCHCH])(Cp)* → Ni(Cp)* + cyclo[CCHCHCHCH]*", "values": "as above"}, {"step": "Ni(Cp)* → Ni* + (Cp)*", "values": "as above"}, {"step": "cyclo[CCHCHCHCH]* → cyclo[CCCHCHCH]* + H*", "values": "as above"}, {"step": "(Cp)* + H* → CpH*", "values": "as above"}, {"step": "CpH* → CpH(g)", "values": "as above"}, {"step": "2 H* → H2*", "times": "1/2", "values": "as above"}, {"step": "H2* → H2(g)", "times": "1/2", "values": "as above"}]}, "by_thermodynamics": {"about": "Each reactant's most favourable overall reaction by itself or with the film, whatever its rate, among the calculated solids and this network's gases, by rev-vdW-DF2's free energy at 300 °C.", "NiCp2": {"reaction": "21 NiSi(s) + NiCp2(g) → 11 Ni2Si(s) + 10 SiC(s) + 5 H2(g)", "electronic energy, and free energy at 200, 300 and 400 °C with each gas at 1 bar, in eV": {"rev-vdW-DF2": [-5.18, -7.86, -8.22, -8.56], "r²SCAN+rVV10": [-6.18, -8.87, -9.23, -9.57], "optB88-vdW": [-5.91, -8.59, -8.95, -9.29], "RPBE": [-2.12, -4.8, -5.16, -5.5]}, "agreement": "The functionals agree on the sign at 300 °C, where they differ by up to 4.07 eV, or 52% of its mean size."}, "Si2Cl6": {"reaction": "1/2 NiSi(s) + Si2Cl6(g) → 1/2 NiSi2(s) + 3/2 SiCl4(g)", "electronic energy, and free energy at 200, 300 and 400 °C with each gas at 1 bar, in eV": {"rev-vdW-DF2": [-0.1, -0.37, -0.42, -0.46], "r²SCAN+rVV10": [-0.21, -0.48, -0.53, -0.57], "optB88-vdW": [-0.01, -0.28, -0.33, -0.38], "RPBE": [-0.12, -0.39, -0.44, -0.49]}, "agreement": "The functionals agree on the sign at 300 °C, where they differ by up to 0.20 eV, or 47% of its mean size."}, "H2": "none"}, "decomposition_in_the_gas": {"method": "Single points in Gaussian bases in our DFT code, on PBE0-D3(BJ) structures, for the single steps that a search with the learned potential OrbMol-v2 found likeliest. Saddles have transition-state theory's rates, and bonds that break without one a ceiling, from rejoining at every collision. The rates are for 10 Pa of the vapour in 100 Pa of N2, and are forward ones alone, so less is lost where the products rejoin. Surfaces, chains and routes of several steps aren't counted, and can be far faster. Against 5 measured rates of silanes' and aluminium alkyls' eliminations at high pressure, the rates were off by a mean factor of 18.1 in ωB97M-V, 19.8 in PBE0-D3(BJ) and 86.0 in r²SCAN-D4. As free-energy barriers, in ωB97M-V, 8 differences between them of over 0.2 eV (0.68 on average) were 29% off, and 100% had the right sign. So ωB97M-V missed our pass mark (tenfold, with differences under 50% off and 85% right in sign). No transition metal's rate was checked, nor the slowing at low pressure. These rates aren't in the simulation.", "NiCp2": {"fastest_at_400_°C": "NiCp2 → NiCp + Cp", "doubts": ["Some of these results are doubtful; see the notes after them."], "log10 of a ceiling on the calculated channels' forward rate per second at 200, 300 and 400 °C": {"ωB97M-V": [-16.3, -10.0, -5.5], "PBE0-D3(BJ)": [-17.3, -10.8, -6.2], "r²SCAN-D4": [-20.6, -13.5, -8.5], "ωB97M(2)": [-19.8, -12.8, -7.9], "CCSD(T)": [-20.6, -13.5, -8.5]}, "notes_on_the_results": {"doubts": ["ωB97M-V's energy of NiCp2 → NiCp + Cp is 38 kJ/mol below CCSD(T)'s 390 (both electronic), so the main value is unsure."]}}, "Si2Cl6": {"fastest_at_400_°C": "Si2Cl6 → SiCl4 + SiCl2", "log10 of the calculated channels' forward rate per second at 200, 300 and 400 °C": {"ωB97M-V": [-7.2, -3.5, -1.0], "PBE0-D3(BJ)": [-7.7, -3.9, -1.3], "r²SCAN-D4": [-7.7, -4.0, -1.3], "ωB97M(2)": [-8.3, -4.4, -1.7], "CCSD(T)": [-8.8, -4.8, -2.1]}}, "H2": {"fastest_at_400_°C": "H2 → 2 H", "log10 of a ceiling on the calculated channels' forward rate per second at 200, 300 and 400 °C": {"ωB97M-V": [-39.8, -31.6, -25.8], "PBE0-D3(BJ)": [-38.0, -30.1, -24.5], "r²SCAN-D4": [-39.4, -31.3, -25.6], "ωB97M(2)": [-39.8, -31.6, -25.8], "CCSD(T)": [-40.2, -31.9, -26.1]}}}}, "simulated_growth": {"about": "Simulated every 25 °C. Growth is the metal's atoms a nm² in the last cycle, and counts from 0.15. It's unlimited, as in chemical vapour deposition, if it's over 30 or if a dose of the precursor by itself still deposits over a quarter as much after 200 to 1,900 s of it, on the shared steps, which lack any traps or routes that this cycle's add. That deposit may then still be changing, by tenfold or more. What one reactant deposits otherwise is named at about that share, and etching is a net loss of the metal. Such rates assume an endless supply of gas. Self-limited growth needn't be saturated, since the cycle may clear the residues that stop a reactant by itself. A window is where growth is self-limited, the metal's share of the deposit is within 9 at.% of the film's, the precursor doesn't go on depositing with its residues, and no foreign solid is named. One is named only if it's favoured at the end of every dose (in unlimited growth, of the precursor's), among the elements and the incomplete set of compounds, nearly all binary, that were calculated. The face also has to hold over one atom a nm² of each of its foreign elements, even if only in whole ligands, so a solid may be favoured within a window too. Of several, the one that gains most for each of its atoms is named, though another may be more stable. All four functionals put every checked deposition from a halide, a carbonyl or RuO4 too far uphill, by about half of its enthalpy's mean size, so a lack of growth, or etching, may be false even where they agree.", "doubt": "The precursor's carbon has no sink in the model's main runs, so any that stays shuts the face, and limits the growth by assumption. A lack of deposition by the precursor alone, or a window's upper end, is therefore no sign that it's stable. In the other limit, if its carbon can also become graphite with no barrier, which may be too easy, the precursor alone first goes on depositing at 525 °C in rev-vdW-DF2. Only bare C atoms and chains become graphite, so any other fragments can jam the face, and delay that by over 100 K.", "rev-vdW-DF2": {"outcomes": {"50 to 100 °C": "no growth of NiSi", "125 to 175 °C": "no growth of NiSi, with solid SiC favoured", "200 to 450 °C": "no growth of NiSi, with solid C favoured", "475 to 550 °C": "self-limited growth, off the film's composition, with solid C favoured", "575 to 650 °C": "self-limited growth, off the film's composition"}, "°C": [100, 150, 200, 250, 300, 350, 400], "Ni in a cycle": [0, 0, 0, 0, 0, 0.02, 0.05], "Si in a cycle": [0, 0, 0, 0, 0.0095, 0.027, 0.045], "Ni from the precursor alone, with no sink for its carbon": [0, 0, 0, 0, 0, 0, 0], "Ni from the precursor alone, if its residues can form solids, and its carbon graphite, with no barrier": [0, 0, 0, 0, 0, 0, 0], "C left in broken ligands by its first dose": [7.5, 24, 26, 24, 18, 14, 13], "at_400_°C_where_the_cycles_give_no_growth": {"left_on_each_nm2": {"Si*": 2.6, "cyclo[CCCHCHCH]*": 2.5, "Ni*": 1.2}, "most_limiting_step": "None was confirmed. Making Si2Cl6* → SiCl2SiCl3* + Cl* ten times faster both ways raises the growth a few cycles later from 0.05 to 0.1, the most of 25 tried that pile up no residue, but that gain fades. Over the last 20 of 200 more cycles the mean growth is 0.05 with that haste, and 0.05 without. No other step was followed so long."}}, "r²SCAN+rVV10": {"outcomes": {"50 to 150 °C": "no growth of NiSi", "175 to 200 °C": "no growth of NiSi, with solid SiC favoured", "225 to 300 °C": "no growth of NiSi, with solid C favoured", "325 °C": "no growth of NiSi, with solid SiC favoured", "350 to 425 °C": "no growth of NiSi, with solid C favoured", "450 to 525 °C": "self-limited growth, off the film's composition, with solid C favoured", "550 to 650 °C": "self-limited growth, off the film's composition"}, "°C": [100, 150, 200, 250, 300, 350, 400], "Ni in a cycle": [0, 0, 0, 0, 0.0071, 0.015, 0.06], "Si in a cycle": [0, 0, 0, 0, 0, 0, 0.03], "Ni from the precursor alone, with no sink for its carbon": [0.013, 0, 0, 0, 0, 0, 0], "Ni from the precursor alone, if its residues can form solids, and its carbon graphite, with no barrier": [0.013, 0, 0, 0, 0, 0, 0], "still_changing_in_the_last_cycle": "75 and 375 to 400 °C", "C left in broken ligands by its first dose": [6.9, 17, 24, 21, 17, 13, 13], "at_400_°C_where_the_cycles_give_no_growth": {"left_on_each_nm2": {"Ni*": 2.6, "cyclo[CCCHCHCH]*": 2.4, "Si*": 2.1, "Cl*": 0.51}, "most_limiting_step": "cyclo[CCHCHCHCH]* + H* → (Cp)*, in the dose and purge of H2. Its barrier on the bare face is 1.37 eV. Made ten times faster both ways, it raises the growth a few cycles later from 0.06 to 0.13, the most of 30 tried that pile up no residue. Over the last 20 of 200 more cycles the mean growth is 0.11 with that haste, and 0.061 without."}}, "optB88-vdW": {"outcomes": {"50 to 125 °C": "no growth of NiSi", "150 to 200 °C": "no growth of NiSi, with solid SiC favoured", "225 to 375 °C": "no growth of NiSi, with solid C favoured", "400 to 425 °C": "no growth of NiSi, with solid SiC favoured", "450 °C": "no growth of NiSi, with solid C favoured", "475 °C": "self-limited growth, with solid C favoured", "500 to 550 °C": "self-limited growth, off the film's composition, with solid C favoured", "575 to 650 °C": "self-limited growth, off the film's composition"}, "°C": [100, 150, 200, 250, 300, 350, 400], "Ni in a cycle": [0, 0, 0, 0, 0.0052, 0.0068, 0.017], "Si in a cycle": [0, 0, 0, 0, 0.0063, 0.0075, 0.017], "Ni from the precursor alone, with no sink for its carbon": [0, 0, 0, 0, 0, 0, 0], "Ni from the precursor alone, if its residues can form solids, and its carbon graphite, with no barrier": [0, 0, 0, 0, 0, 0, 0], "still_changing_in_the_last_cycle": "350 to 375 °C", "C left in broken ligands by its first dose": [8.6, 26, 26, 24, 19, 14, 13], "at_400_°C_where_the_cycles_give_no_growth": {"left_on_each_nm2": {"cyclo[CCCHCHCH]*": 2.6, "Si*": 2.6, "Ni*": 0.15}, "most_limiting_step": "CHCHCHCC* → CHCHCH* + C2*, in the dose and purge of H2. Its barrier on the bare face is 1.54 eV. Made ten times faster both ways, it raises the growth a few cycles later from 0.017 to 0.032, the most of 23 tried that pile up no residue. Over the last 20 of 200 more cycles the mean growth is 0.039 with that haste, and 0.017 without."}}, "RPBE": {"outcomes": {"50 to 650 °C": "no growth of NiSi"}, "°C": [100, 150, 200, 250, 300, 350, 400], "Ni in a cycle": [0, 0, 0, 0, 0, 0, 0], "Si in a cycle": [0, 0, 0, 0, 0, 0, 0], "Ni from the precursor alone, with no sink for its carbon": [0, 0, 0, 0, 0, 0, 0], "Ni from the precursor alone, if its residues can form solids, and its carbon graphite, with no barrier": [0, 0, 0, 0, 0, 0, 0], "C left in broken ligands by its first dose": [0, 0, 0, 0, 0, 0, 0], "at_400_°C_where_the_cycles_give_no_growth": {"left_on_each_nm2": {"Si*": 2.6, "Ni*": 2.1}, "most_limiting_step": "NiCp2* → Ni(cyclo[CCHCHCHCH])(Cp)* + H*, in the dose and purge of NiCp2. Its barrier on the bare face is 1.13 eV. Made ten times faster both ways, it raises the growth a few cycles later from 9.5e-05 to 0.00094, the most of 20 tried that pile up no residue. Over the last 20 of 200 more cycles the mean growth is 0.00022 with that haste, and 9.2e-05 without."}}, "rev-vdW-DF2, if every adsorbate crowds every other": {"50 to 125 °C": "no growth of NiSi", "150 to 175 °C": "no growth of NiSi, with solid SiC favoured", "200 to 500 °C": "no growth of NiSi, with solid C favoured", "525 to 575 °C": "self-limited growth, off the film's composition, with solid C favoured", "600 °C": "self-limited growth, off the film's composition", "625 to 650 °C": "self-limited growth, off the film's composition; the precursor by itself deposits more if its residues can form Ni3C (which is unstable to its elements at 300 °C, and so stands for an impure film)"}, "rev-vdW-DF2, if a metal atom can join or leave the film with one halogen, as at a kink": {"50 to 100 °C": "no growth of NiSi", "125 to 175 °C": "no growth of NiSi, with solid SiC favoured", "200 to 450 °C": "no growth of NiSi, with solid C favoured", "475 to 550 °C": "self-limited growth, off the film's composition, with solid C favoured", "575 to 650 °C": "self-limited growth, off the film's composition"}}, "one_simulated_cycle": {"about": "Cycle 100 of rev-vdW-DF2's simulation at 475 °C, on each nm². Only the largest amounts are given.", "doses": [{"dose": "NiCp2", "gases_given_off_less_taken_up": {"H2(g)": 0.33, "NiCp2(g)": -0.24, "CpH(g)": 0.076, "C2H2(g)": 0.027}, "left_after_its_purge": {"Si*": 2.6, "cyclo[CCCHCHCH]*": 2.5, "Ni*": 2.1, "C2*": 0.15}, "change_in_solids": {"Ni2Si(s)": 0.18, "Ni3Si2(s)": -0.062, "NiSi(s)": -0.061}}, {"dose": "Si2Cl6", "gases_given_off_less_taken_up": {"Si2Cl6(g)": -0.068}, "left_after_its_purge": {"cyclo[CCCHCHCH]*": 2.5, "Si*": 2.3, "Ni*": 1.8, "Cl*": 0.39, "C2*": 0.15}, "change_in_solids": {"Ni2Si(s)": -0.41, "NiSi(s)": 0.29, "Ni3Si2(s)": 0.27}}, {"dose": "H2", "gases_given_off_less_taken_up": {"H2(g)": -1.2, "C2H4(g)": 0.62, "HCl(g)": 0.4, "CpH(g)": 0.12, "C2H2(g)": 0.081}, "left_after_its_purge": {"Si*": 2.6, "cyclo[CCCHCHCH]*": 2.1, "Ni*": 2.0, "C2*": 0.17, "C*": 0.098}, "change_in_solids": {"Ni2Si(s)": 0.32, "NiSi(s)": -0.22, "Ni3Si2(s)": -0.2}}]}, "simulated_window_up_to_400_°C": {"rev-vdW-DF2": "none", "r²SCAN+rVV10": "none", "optB88-vdW": "none", "RPBE": "none", "agreement": "No functional has one.", "rev-vdW-DF2, if every adsorbate crowds every other": "none", "rev-vdW-DF2, if a metal atom can join or leave the film with one halogen, as at a kink": "none"}}